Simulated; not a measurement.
{"formula": "Ca2Fe2O5", "space_group": "Pnma", "property": "dielectric response", "method": {"name": "r²SCAN+U (U = 2.5 eV on Fe) finite displacements for the vibrations and the Born charges, by forces and Berry phases, and HSE06 perturbation theory for the electronic permittivity, at 0 K, in its magnetic order", "program": "dft", "known_error": "In our tests of this method on magnetic insulators in which HSE06 gave a value, most of them with a U, the electronic permittivity was typically 5% from the measured one (12 crystals, whose mean errors reached 10%), and the static one typically 7% (15, many measured at room temperature, whose mean errors reached 21%)."}, "notes": ["Perturbation theory here doesn't take r²SCAN with spin, so the electronic permittivity is HSE06's, on the same structure.", "The indices and the reflectance, at normal incidence, hold well below the gap and above the vibrations, and the polarisability is by Clausius and Mossotti's relation. A single permittivity is a mean over directions, and the single index and the reflectance follow from the mean electronic permittivity. The principal indices are listed lowest first, and the birefringence is their spread.", "Tensors have x along a and y in the plane of a and b, and a Born tensor is that of the atom at its site's listed position, with a row for each direction of the field. An element's sites are numbered in the structure's order.", "The listed frequencies are harmonic, at Γ and transverse, with each degenerate set given once. Stability away from Γ wasn't calculated.", "The remaining notes are on the crystal's structure and ground state.", "In our tests on oxides, the gap in r²SCAN with a U missed measured ones by 0.5 eV on average, and was about as often too wide as too narrow.", "r²SCAN+U can choose the wrong magnetic order, or give one to a crystal that really has none."], "structure": {"cell": {"a": 5.449, "b": 14.69, "c": 5.594}, "sites": [["Ca", "8d", 0.0282, 0.1083, 0.4785], ["Fe", "4a", 0, 0, 0], ["Fe", "4c", 0.054, 0.25, 0.9361], ["O", "4c", 0.4002, 0.25, 0.8723], ["O", "8d", 0.0299, 0.6406, 0.9229], ["O", "8d", 0.2285, 0.5179, 0.2714]], "relaxed_in": "r²SCAN+U (U = 2.5 eV on Fe)", "starting_structure": "a measured one from the Crystallography Open Database"}, "values": {"static_permittivity": 16.5, "electronic_permittivity": 4.33, "ionic_permittivity": 12.2, "refractive_index": 2.08, "principal_refractive_indices": [2.06, 2.066, 2.114], "birefringence": 0.054, "reflectance_below_the_gap": 0.123, "electronic_polarisability_Å3_per_formula_unit": 14.1, "static_permittivity_tensor": [[19.0, 0, 0], [0, 15.8, 0], [0, 0, 14.8]], "electronic_permittivity_tensor": [[4.27, 0, 0], [0, 4.47, 0], [0, 0, 4.24]], "born_charges_e": [{"site": "Ca", "mean": 2.45, "tensor": [[2.41, -0.16, -0.15], [-0.02, 2.37, -0.15], [-0.03, 0.08, 2.56]]}, {"site": "Fe1", "mean": 4.1, "tensor": [[4.16, -0.04, 0.1], [-0.16, 3.82, 0.32], [-0.08, -0.59, 4.33]]}, {"site": "Fe2", "mean": 2.76, "tensor": [[2.61, 0, 0.24], [0, 3.34, 0], [-0.17, 0, 2.32]]}, {"site": "O1", "mean": -2.03, "tensor": [[-2.59, 0, 0.59], [0, -1.59, 0], [0.51, 0, -1.92]]}, {"site": "O2", "mean": -2.29, "tensor": [[-1.64, 0.16, 0.01], [0.29, -3.28, -0.48], [0.11, -0.56, -1.95]]}, {"site": "O3", "mean": -2.57, "tensor": [[-2.86, -0.01, -0.84], [0.02, -1.88, 0.05], [-0.77, 0.03, -2.98]]}], "infrared_active_frequencies_cm-1": [73, 117, 125, 142, 149, 159, 171, 180, 189, 192, 194, 199, 229, 229, 250, 251, 255, 261, 276, 288, 301, 304, 306, 311, 312, 342, 344, 349, 385, 388, 401, 405, 432, 436, 478, 546, 546, 561, 567, 586, 652, 681, 696], "permittivity_that_each_adds": [0.09, 0.36, 1.03, 0.36, 0.08, 0.03, 0.31, 0.04, 0.0, 0.53, 0.0, 0.05, 0.01, 0.77, 0.13, 1.16, 0.46, 0.17, 0.02, 0.05, 0.27, 1.35, 0.3, 0.73, 1.68, 0.63, 0.06, 0.0, 0.07, 0.12, 0.01, 0.07, 0.04, 0.06, 0.01, 0.0, 0.16, 0.26, 0.44, 0.0, 0.27, 0.0, 0.0], "other_optical_frequencies_cm-1": [77, 97, 101, 106, 111, 118, 153, 159, 164, 168, 174, 175, 184, 189, 204, 207, 208, 214, 220, 220, 223, 236, 238, 245, 248, 252, 255, 271, 274, 291, 296, 298, 308, 308, 320, 324, 330, 334, 355, 364, 379, 381, 381, 394, 395, 400, 428, 430, 449, 450, 484, 488, 561, 561, 576, 590, 624, 666, 692, 705, 708, 734], "highest_polar_longitudinal_frequency_cm-1": 747}, "ground_state": {"method": "r²SCAN+U", "program": "dft", "energy_above_hull_meV_per_atom": 0, "magnetic_order": "antiferromagnetic"}, "notes_on_the_results": {"notes": ["Of the 12.2 that the ions add to the mean permittivity, 1.68 comes from the vibration at 312 cm⁻¹ (kinetic energy 67% O and 25% Fe), 1.35 from that at 304 cm⁻¹ (64% O and 31% Fe) and 1.16 from that at 251 cm⁻¹ (40% O, 37% Fe and 23% Ca). The lowest vibration that adds 0.1 or more is at 117 cm⁻¹ (66% Ca, 19% Fe and 15% O), and adds 0.36. The polar vibrations' mean frequency, weighted by what each adds and taken over inverse squares, is 222 cm⁻¹. That leaves out those under 117 cm⁻¹, which together add only 0.09.", "The lowest optical vibration's kinetic energy is 45% Ca, 32% Fe and 23% O, and the highest one's 78% O and 21% Fe.", "The structure's symmetry forbids piezoelectricity.", "For comparison, the crystal was relaxed again and calculated wholly in PBEsol, with a U of 3.5 eV on Fe. Its volume there is 1.2% smaller. That gives a mean electronic permittivity of 5.60 and a static one of 19.1, with the lowest vibration at 71 cm⁻¹. That relaxation, and any run in PBEsol with phonons or Berry phases, count in this record's times, but not in its values."]}, "run_times": {"this_property": ["r²SCAN+U finite-difference Γ-point phonons with their ground state (36 atoms, 32 k-points, spin-polarised): 48 min on 16 vCPUs (AMD EPYC).", "r²SCAN+U single point with Berry-phase polarisation, 30 runs (36 atoms, 72 k-points, spin-polarised): 2.6 to 10 min each on 16 vCPUs (AMD EPYC), summing to 2.8 h.", "HSE06 single point (36 atoms, 12 k-points, spin-polarised): 61 s on 16 vCPUs (AMD EPYC).", "HSE06 DFPT permittivity and Born charges with their ground state (36 atoms, 12 k-points, spin-polarised): 30 min on 32 vCPUs (AMD EPYC).", "PBEsol+U single point (36 atoms, 24 k-points, spin-polarised): 47 s on 4 vCPUs (AMD EPYC).", "PBEsol+U single point (36 atoms, 100 k-points, spin-polarised): 30 s on 16 vCPUs (AMD EPYC).", "PBEsol+U relaxation (36 atoms, 24 k-points, spin-polarised, 5 steps): 26 s on 16 vCPUs (AMD EPYC).", "PBEsol+U single point with band energies, 3 runs (36 atoms, 100 k-points, spin-polarised): from 52 s (bands at 25 k-points) to 67 s (bands at 64 k-points) on 16 vCPUs (AMD EPYC), summing to 2.9 min.", "PBEsol+U DFPT Γ-point phonons, permittivity and Born charges with their ground state (36 atoms, 32 k-points, 256-point k-mesh for the field's response in a reduced basis, spin-polarised): 58 min on 32 vCPUs (AMD EPYC).", "Together these used 107 vCPU-hours."]}}